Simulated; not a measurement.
{"formula": "NbWFe4", "space_group": "P-3m1", "property": "electric field gradients and quadrupole couplings", "method": {"name": "r²SCAN", "program": "dft", "known_error": "In our tests on 74 crystals, none a known magnet or with a U, 83 quadrupole couplings lay typically 10% from the measured ones, but small ones can be far off, and in four salts with nearly degenerate d orbitals Fe's Mössbauer splittings were mostly 1.6 to 3 times too large."}, "notes": ["The gradients are for atoms at rest. Vzz is the tensor's principal value of largest size. A coupling is the size of eQVzz/h, for the isotope's tabulated quadrupole moment Q (Stone, IAEA, INDC(NDS)-0833, 2021). A site's number counts its element's sites in the structure's order.", "Spin–orbit coupling is left out, which can move the gradients at and beside W. In our tests it moved some heavy elements' by next to nothing, and Bi's in Bi₂Se₃ by over half.", "At W, Fe1, Fe2 and Fe3, a coarser mesh of k-points may change the gradient by up to a quarter, or by 0.04 × 10²¹ V/m² where it is small.", "We haven't compared a gradient at W with measurement, so the known error doesn't cover it.", "The gradients are those of the magnetic state, whose order, uneven filling of the orbitals or slight distortion can give a site a gradient or an asymmetry that the structure's symmetry forbids. Where it makes a site's atoms differ, the largest is given. An NQR line leaves out the hyperfine field of that order, which would split it.", "The remaining notes are on the crystal's structure and ground state.", "r²SCAN puts the magnetic metals Cr, Fe and Co too low in energy beside many of their compounds, so one that has been made can seem unstable, most of all where that element is among its competing phases.", "r²SCAN can give a metal moments that are too large, or that the real one lacks, and can choose the wrong order."], "values": {"sites": {"Nb": {"Vzz_1e21_V_per_m2": -2.81, "asymmetry": 0.0, "Vzz_axis": "along c (towards a neighbouring W)", "isotope": "93Nb", "quadrupole_coupling_size_MHz": 21.7, "highest_NQR_line_MHz": 3.62}, "W": {"Vzz_1e21_V_per_m2": -1.37, "asymmetry": 0.0}, "Fe1": {"Vzz_1e21_V_per_m2": -5.48, "asymmetry": 0.0}, "Fe2": {"Vzz_1e21_V_per_m2": -4.61, "asymmetry": 0.0}, "Fe3": {"Vzz_1e21_V_per_m2": -3.63, "asymmetry": 0.36}}}, "structure": {"cell": {"a": 4.836, "c": 7.887}, "sites": [["Nb", "2d", "1/3", "2/3", 0.067], ["W", "2d", "1/3", "2/3", 0.4479], ["Fe", "1a", 0, 0, 0], ["Fe", "1b", 0, 0, 0.5], ["Fe", "6i", 0.1693, 0.8307, 0.7479]], "relaxed_in": "r²SCAN", "starting_structure": "a guess, made by putting other elements into another crystal's structure, and relaxing or resizing it with learned potentials"}, "ground_state": {"method": "r²SCAN", "program": "dft", "energy_above_hull_meV_per_atom": 84, "magnetic_order": "ferromagnetic"}, "notes_on_the_results": {"notes": ["By Löwdin's projections, Nb's d orbitals hold 4.44 electrons, and dxy + dx²−y² − (dxz + dyz)/2 − dz² is −0.04, with z along the axis of Vzz. These counts move charge from anions to cations, so they compare only between sites with like neighbours, and to about 0.03 electron. A positive imbalance makes Vzz more positive, but uneven p orbitals, which aren't counted, often outweigh it."]}, "run_times": {"this_property": ["r²SCAN single point with electric field gradients, 2 runs (12 atoms, spin-polarised): 25 s (700 k-points) and 49 s (1,352 k-points) on 16 vCPUs (AMD EPYC).", "r²SCAN single point (12 atoms, 800 k-points, spin-polarised): 43 s on 16 vCPUs (AMD EPYC).", "Together these used 31 vCPU-minutes."]}}